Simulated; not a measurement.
{"formula": "RbKUS4", "space_group": "Cmcm", "property": "effective masses", "method": {"name": "r²SCAN+rVV10 without spin–orbit coupling or phonons, as the bare bands' conductivity masses, averaged over each edge's carriers at 300 K", "program": "The DFT code and BoltzTraP2 26.3.1", "known_error": "We have no test on f bands, whose masses depend strongly on the functional."}, "notes": ["A carrier's mass is the harmonic mean over directions.", "The distance to the next band is the least at one k-point, among the states within 0.1 eV of the edge.", "Values are capped at 50 mₑ. A heavier mass is only rough, and the interpolation's noise can make it far too light.", "In reality an actinide's 5f bands are much changed by spin–orbit coupling and by correlation, which are left out, so the figures for any edge that is made of them are only a rough guide.", "Coordinates of k are in the reciprocal axes of the conventional cell.", "The remaining notes are on the crystal's structure and ground state.", "The ground state's two gaps alone don't show whether spin–orbit coupling has inverted the bands.", "With spin–orbit coupling a gap in r²SCAN+rVV10 is usually too narrow, unless the bands are inverted, so it needn't be nearer the real one than the gap without."], "caution": "Some of these results are doubtful; see the notes after them.", "structure": {"cell": {"a": 7.28, "b": 16.03, "c": 7.28}, "sites": [["Rb", "4c", 0, 0.1038, 0.25], ["K", "4c", 0, 0.3921, 0.25], ["U", "4c", 0, 0.7485, 0.25], ["S", "4c", 0, 0.5957, 0.25], ["S", "4c", 0, 0.9006, 0.25], ["S", "8d", 0.25, 0.25, 0]], "relaxed_in": "r²SCAN+rVV10", "starting_structure": "a calculated one from the Alexandria database"}, "values": {"electron_mass_mₑ": 2.3, "electron_masses_by_direction_mₑ": {"along c": 1.5, "along a": 1.5, "along b": "over 50"}, "electron_density_of_states_mass_mₑ": 6.2, "effective_density_of_conduction_states_at_300_K_per_cm3": 3.9e+20, "conduction_bottom_at": "Γ", "distance_to_the_next_conduction_band_eV": 0.0, "hole_mass_mₑ": 1.1, "hole_masses_by_direction_mₑ": {"along b": 1.1, "along c": 1.1, "along a": 1.1}, "hole_density_of_states_mass_mₑ": 1.5, "effective_density_of_valence_states_at_300_K_per_cm3": 4.8e+19, "valence_top_at": "zone-boundary point k = (0, 1, 0)", "distance_to_the_next_valence_band_eV": 0.1}, "ground_state": {"method": "r²SCAN+rVV10", "program": "dft", "energy_above_hull_meV_per_atom": 55, "magnetic_order": "none"}, "notes_on_the_results": {"notes": ["Electrons, whose edge lies at Γ: 1.52 mₑ along c, 1.53 along a and over 12000 along b, with a harmonic mean of 2.29. Their density-of-states mass, with all bands and valleys, is 6.23 mₑ. Two bands meet at the edge, to within 5 meV.", "The valence band comes within 0.02 eV of its top at Γ too.", "With spin–orbit coupling the conduction bottom is at the zone-boundary point k = (0, 1, 0), so the electrons' masses may differ from these.", "The remaining notes are on the crystal's structure and ground state.", "At its size, the gap in r²SCAN+rVV10 is typically 20 to 40% too narrow, by our tests, and can be under half the real one."]}, "run_times": {"this_property": ["r²SCAN+rVV10 single point with band energies, 6 runs (14 atoms, 75 k-points): from 7 s (bands at 32 k-points) to 33 s (bands at 247 k-points) on 16 vCPUs, summing to 1.8 min.", "r²SCAN+rVV10 single point with band energies (14 atoms, 75 k-points, bands at 1 k-point): 15 s on 4 vCPUs (Intel Xeon).", "BoltzTraP2, band interpolation and Boltzmann transport (14 atoms, 9 bands, 649 irreducible k-points): 14 s on 4 vCPUs (AMD EPYC).", "Together these used 30 vCPU-minutes."]}}